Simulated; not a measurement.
{"formula": "OsO3F2", "space_group": "P2_1/c", "property": "phonon spectrum", "method": {"name": "harmonic phonons by finite displacements in r²SCAN+rVV10", "program": "The DFT code for the forces and phonopy 4.13 for the interpolation, with our own scripts for the force constants and sums", "known_error": "In our tests of r²SCAN on insulators without moments, the highest optical frequency at Γ, without any longitudinal shift, was typically 1.3% from the measured one (91 crystals) and the entropy at 298 K 1.2% (62), with nine in ten within about 6 and 4%, but one soft polar mode was 30% too low."}, "notes": ["The force constants are from frozen waves at 8 distinct wavevectors, on a superlattice that is at least 9 Å across.", "The LO–TO splitting is from Born charges and ε∞ found by perturbation theory with r²SCAN.", "The optical frequencies at Γ are without the shift of the longitudinal modes.", "The sums over the modes are given whether or not the crystal survives to each temperature, and leave out anharmonicity and thermal expansion.", "An instability between the calculated wavevectors could be missed, as could a weak one to a uniform strain.", "The Debye temperature is that of a Debye spectrum with the same mean frequency, and can lie far from the usual one, which rests on the sound waves.", "The dispersion's lines are in the reciprocal axes of the conventional cell, and run from Γ up to the wave that doubles the primitive cell. A point with * is interpolated, which is least sure for the lowest branches, and can make a real mode imaginary. At ζ = 0 the longitudinal modes have their shift for that direction. On a superlattice under 10 Å across, a low mode with * can be off by half or more, as one was in our test of HfVGe.", "Wavevectors q are in the reciprocal axes of the conventional cell.", "The values leave out spin–orbit coupling.", "The remaining notes are on the crystal's structure and ground state.", "The gap in r²SCAN+rVV10 is typically 20 to 30% too narrow, by our tests."], "caution": "Some of these results are doubtful; see the notes after them.", "structure": {"cell": {"a": 5.323, "b": 4.856, "c": 11.942, "beta": 98.97}, "sites": [["Os", "4e", 0.1982, 0.2219, 0.3664], ["O", "4e", 0.2453, 0.096, 0.9878], ["O", "4e", 0.3401, 0.581, 0.9044], ["O", "4e", 0.4033, 0.1305, 0.7903], ["F", "4e", 0.0481, 0.043, 0.2082], ["F", "4e", 0.1305, 0.6069, 0.1134]], "relaxed_in": "r²SCAN+rVV10", "starting_structure": "a calculated one from the Materials Project"}, "values": {"has_imaginary_modes": false, "highest_frequency_cm-1": 1036, "optical_frequencies_at_gamma_cm-1": [38, 48, 53, 54, 72, 88, 88, 97, 100, 107, 129, 137, 142, 146, 153, 156, 160, 167, 175, 183, 184, 207, 216, 222, 231, 253, 254, 270, 281, 282, 299, 311, 320, 332, 335, 358, 363, 391, 394, 398, 400, 400, 404, 408, 409, 412, 413, 415, 419, 443, 444, 469, 498, 611, 613, 625, 628, 993, 994, 996, 1000, 1002, 1007, 1011, 1013, 1028, 1029, 1029, 1032], "highest_longitudinal_frequency_at_gamma_cm-1": 1036, "frequencies_at_zone_boundary_cm-1": {"q = (0, 0, 1/2)": [23, 23, 28, 28, 35, 35, 68, 68, 93, 93, 94, 94, 116, 116, 140, 140, 154, 154, 158, 158, 170, 170, 184, 184, 219, 219, 226, 226, 253, 253, 276, 276, 297, 297, 318, 318, 333, 333, 361, 361, 394, 394, 400, 400, 401, 401, 408, 408, 412, 412, 418, 418, 444, 444, 498, 498, 612, 612, 626, 626, 994, 994, 1001, 1001, 1009, 1009, 1014, 1014, 1029, 1029, 1032, 1032], "q = (1/2, 0, 0)": [36, 40, 43, 44, 49, 54, 61, 68, 84, 90, 92, 94, 125, 126, 130, 130, 154, 154, 155, 159, 166, 170, 171, 181, 213, 223, 229, 230, 248, 253, 280, 282, 285, 290, 315, 320, 332, 334, 358, 360, 394, 395, 396, 399, 402, 403, 404, 405, 412, 412, 415, 416, 445, 446, 476, 481, 617, 627, 636, 662, 994, 997, 998, 998, 999, 1001, 1005, 1014, 1031, 1031, 1034, 1034], "q = (1/2, 0, 1/2)": [40, 40, 42, 42, 53, 53, 62, 62, 88, 88, 92, 92, 125, 125, 132, 132, 153, 153, 157, 157, 167, 167, 176, 176, 221, 221, 227, 227, 250, 250, 282, 282, 287, 287, 317, 317, 333, 333, 359, 359, 394, 394, 398, 398, 403, 403, 404, 404, 412, 412, 416, 416, 446, 446, 478, 478, 620, 620, 651, 651, 995, 995, 998, 998, 999, 999, 1011, 1011, 1031, 1031, 1034, 1034], "q = (0, 1/2, 0)": [48, 48, 58, 58, 64, 64, 69, 69, 99, 99, 108, 108, 127, 127, 131, 131, 152, 152, 156, 156, 178, 178, 185, 185, 217, 217, 231, 231, 257, 257, 260, 260, 302, 302, 307, 307, 353, 353, 355, 355, 392, 392, 395, 395, 399, 399, 405, 405, 417, 417, 419, 419, 459, 459, 461, 461, 617, 617, 619, 619, 996, 996, 1000, 1000, 1014, 1014, 1021, 1021, 1028, 1028, 1029, 1029], "q = (0, 1/2, 1/2)": [52, 52, 54, 54, 64, 64, 69, 69, 101, 101, 106, 106, 127, 127, 131, 131, 154, 154, 156, 156, 181, 181, 183, 183, 219, 219, 227, 227, 258, 258, 259, 259, 304, 304, 305, 305, 353, 353, 354, 354, 392, 392, 395, 395, 399, 399, 405, 405, 418, 418, 419, 419, 459, 459, 460, 460, 617, 617, 619, 619, 997, 997, 999, 999, 1014, 1014, 1020, 1020, 1028, 1028, 1028, 1028], "q = (1/2, 1/2, 1/2)": [55, 55, 64, 64, 71, 71, 72, 72, 97, 97, 102, 102, 121, 121, 124, 124, 154, 154, 155, 155, 177, 177, 183, 183, 219, 219, 226, 226, 256, 256, 257, 257, 305, 305, 308, 308, 355, 355, 355, 355, 392, 392, 393, 393, 401, 401, 404, 404, 416, 416, 418, 418, 456, 456, 458, 458, 627, 627, 630, 630, 1000, 1000, 1004, 1004, 1010, 1010, 1011, 1011, 1030, 1030, 1031, 1031], "q = (1/2, 1/2, 0)": [57, 57, 64, 64, 67, 67, 73, 73, 95, 95, 105, 105, 120, 120, 124, 124, 154, 154, 156, 156, 175, 175, 184, 184, 218, 218, 227, 227, 254, 254, 258, 258, 305, 305, 308, 308, 354, 354, 356, 356, 391, 391, 393, 393, 401, 401, 404, 404, 416, 416, 419, 419, 456, 456, 459, 459, 627, 627, 630, 630, 1000, 1000, 1004, 1004, 1009, 1009, 1012, 1012, 1029, 1029, 1031, 1031]}, "dispersion_cm-1": {"(ζ, 0, 0)": {"ζ = 0": [0, 0, 0, 38, 48, 53, 54, 72, 88, 88, 97, 100, 107, 129, 137, 142, 146, 153, 156, 160, 167, 175, 183, 184, 208, 216, 222, 231, 253, 254, 270, 281, 282, 299, 314, 320, 332, 335, 360, 363, 392, 394, 398, 400, 400, 404, 408, 409, 412, 413, 418, 419, 443, 444, 476, 498, 611, 613, 625, 662, 993, 996, 997, 1000, 1002, 1007, 1011, 1013, 1029, 1029, 1032, 1035], "ζ = 1/4*": [26, 27, 36, 37, 42, 54, 63, 67, 88, 92, 93, 95, 113, 124, 136, 137, 150, 155, 156, 157, 170, 170, 177, 183, 210, 220, 226, 230, 250, 253, 276, 281, 283, 294, 314, 320, 332, 334, 359, 362, 393, 395, 398, 399, 400, 404, 406, 406, 412, 413, 417, 417, 444, 445, 476, 488, 614, 621, 631, 662, 994, 996, 998, 999, 999, 1002, 1006, 1017, 1029, 1030, 1033, 1035], "ζ = 1/2": [36, 40, 43, 44, 49, 54, 61, 68, 84, 90, 92, 94, 125, 126, 130, 130, 154, 154, 155, 159, 166, 170, 171, 181, 213, 223, 229, 230, 248, 253, 280, 282, 285, 290, 315, 320, 332, 334, 358, 360, 394, 395, 396, 399, 402, 403, 404, 405, 412, 412, 415, 416, 445, 446, 476, 481, 617, 627, 636, 662, 994, 997, 998, 998, 999, 1001, 1005, 1014, 1031, 1031, 1034, 1034]}, "(0, ζ, 0)": {"ζ = 0": [0, 0, 0, 38, 48, 53, 54, 72, 88, 92, 97, 100, 109, 129, 137, 142, 151, 156, 160, 167, 175, 183, 183, 189, 207, 216, 231, 240, 253, 260, 278, 281, 282, 299, 311, 320, 335, 338, 358, 363, 391, 395, 400, 400, 400, 404, 408, 409, 412, 414, 415, 419, 443, 458, 469, 498, 611, 617, 625, 628, 994, 996, 1000, 1002, 1007, 1011, 1013, 1026, 1028, 1029, 1029, 1032], "ζ = 1/4*": [26, 31, 44, 51, 53, 56, 60, 74, 98, 99, 103, 107, 115, 126, 132, 137, 152, 154, 161, 168, 173, 181, 182, 188, 209, 218, 227, 239, 254, 263, 271, 278, 285, 286, 315, 320, 338, 343, 359, 360, 392, 393, 399, 399, 400, 403, 405, 405, 414, 415, 417, 420, 448, 458, 466, 480, 613, 617, 622, 625, 994, 997, 999, 1004, 1008, 1011, 1018, 1024, 1028, 1029, 1029, 1030], "ζ = 1/2": [48, 48, 58, 58, 64, 64, 69, 69, 99, 99, 108, 108, 127, 127, 131, 131, 152, 152, 156, 156, 178, 178, 185, 185, 217, 217, 231, 231, 257, 257, 260, 260, 302, 302, 307, 307, 353, 353, 355, 355, 392, 392, 395, 395, 399, 399, 405, 405, 417, 417, 419, 419, 459, 459, 461, 461, 617, 617, 619, 619, 996, 996, 1000, 1000, 1014, 1014, 1021, 1021, 1028, 1028, 1029, 1029]}, "(0, 0, ζ)": {"ζ = 0": [0, 0, 0, 38, 48, 53, 54, 72, 88, 88, 97, 100, 107, 129, 141, 142, 146, 153, 156, 161, 167, 175, 183, 184, 216, 221, 222, 231, 253, 254, 270, 281, 294, 299, 316, 320, 332, 335, 360, 363, 394, 394, 398, 400, 400, 404, 408, 409, 412, 413, 416, 419, 443, 444, 498, 498, 611, 613, 625, 628, 993, 996, 999, 1002, 1007, 1011, 1013, 1015, 1029, 1029, 1032, 1032], "ζ = 1/4*": [13, 13, 18, 35, 39, 48, 61, 71, 90, 90, 96, 97, 109, 124, 141, 141, 150, 153, 155, 164, 165, 174, 184, 184, 217, 222, 223, 229, 253, 254, 272, 280, 295, 298, 317, 320, 332, 334, 360, 362, 394, 394, 398, 400, 400, 403, 408, 409, 412, 413, 417, 419, 443, 444, 498, 498, 611, 613, 625, 627, 994, 995, 1000, 1001, 1008, 1010, 1014, 1015, 1029, 1029, 1032, 1032], "ζ = 1/2": [23, 23, 28, 28, 35, 35, 68, 68, 93, 93, 94, 94, 116, 116, 140, 140, 154, 154, 158, 158, 170, 170, 184, 184, 219, 219, 226, 226, 253, 253, 276, 276, 297, 297, 318, 318, 333, 333, 361, 361, 394, 394, 400, 400, 401, 401, 408, 408, 412, 412, 418, 418, 444, 444, 498, 498, 612, 612, 626, 626, 994, 994, 1001, 1001, 1009, 1009, 1014, 1014, 1029, 1029, 1032, 1032]}}, "density_of_states": {"bin_width_cm-1": 100, "percent_of_modes": [14, 19, 13, 15, 16, 0, 6, 0, 0, 4, 13]}, "mean_frequency_cm-1": 397, "mean_frequency_by_element_cm-1": {"Os": 206, "O": 506, "F": 330}, "debye_temperature_of_the_mean_frequency_K": 762, "widest_gap_cm-1": 331, "branch_groups": [{"branches": 8, "range_cm-1": [0, 77], "kinetic_energy_percent": {"Os": 67, "O": 21, "F": 12}}, {"branches": 16, "range_cm-1": [84, 189], "kinetic_energy_percent": {"O": 48, "F": 31, "Os": 21}}, {"branches": 4, "range_cm-1": [207, 240], "kinetic_energy_percent": {"F": 46, "O": 46}}, {"branches": 8, "range_cm-1": [248, 322], "kinetic_energy_percent": {"F": 67, "O": 25}}, {"branches": 4, "range_cm-1": [332, 363], "kinetic_energy_percent": {"F": 67, "O": 26}}, {"branches": 12, "range_cm-1": [391, 420], "kinetic_energy_percent": {"O": 83, "F": 11}}, {"branches": 4, "range_cm-1": [443, 502], "kinetic_energy_percent": {"F": 79, "O": 20}}, {"branches": 4, "range_cm-1": [611, 662], "kinetic_energy_percent": {"F": 91}}, {"branches": 12, "range_cm-1": [993, 1036], "kinetic_energy_percent": {"O": 92}}], "zero_point_energy_meV_per_atom": 73.8, "vibrational_free_energy_meV_per_atom": {"50 K": 73, "100 K": 71, "200 K": 59, "298 K": 40, "600 K": -53, "1000 K": -230}, "vibrational_entropy_J_per_K_mol_atoms": {"50 K": 2.7, "100 K": 7.1, "200 K": 15.3, "298 K": 21.9, "600 K": 36.3, "1000 K": 48.2}, "isochoric_heat_capacity_J_per_K_mol_atoms": {"50 K": 4.2, "100 K": 8.8, "200 K": 15.0, "298 K": 18.2, "600 K": 22.4, "1000 K": 23.9}, "isochoric_specific_heat_at_298_K_J_per_g_K": 0.396, "mean_on_site_force_constant_N_per_m": {"Os": 1253, "O": 360, "F": 154}, "rms_displacement_along_one_axis_at_298_K_Å": {"Os": 0.105, "O": 0.136, "F": 0.131}, "rms_displacement_along_one_axis_at_0_K_Å": {"Os": 0.034, "O": 0.065, "F": 0.064}, "rms_displacement_by_axis_at_298_K_Å": {"Os": {"a": 0.109, "b": 0.098, "c": 0.107}, "O": {"a": 0.144, "b": 0.128, "c": 0.138}, "F": {"a": 0.129, "b": 0.136, "c": 0.125}}}, "ground_state": {"method": "r²SCAN+rVV10", "program": "dft", "energy_above_hull_meV_per_atom": 0, "magnetic_order": "none"}, "notes_on_the_results": {"notes": ["The zone's boundary is listed only where a wave doubles the cell. The softest mode there has 69% of its kinetic energy on Os, 18% on O and 14% on F.", "The displacements are rough, since they rest on long waves that slide layers, chains or molecules past one another."]}, "run_times": {"this_property": ["r²SCAN+rVV10 single point, 163 runs: from 8 s (24 atoms, 64 k-points) to 41 s (48 atoms, 32 k-points) on 16 vCPUs (AMD EPYC), summing to 61 min.", "r²SCAN DFPT permittivity and Born charges with their ground state (24 atoms, 50 k-points, further k-points of its own for the field's response): 25 s on 16 vCPUs (AMD EPYC).", "phonopy, phonon spectrum and thermal properties from given force constants (24 atoms): 8 s on 4 vCPUs (AMD EPYC).", "phonopy, phonon density of states from given force constants (24 atoms): 4 s on 4 vCPUs (AMD EPYC).", "phonopy, phonon dispersion from given force constants (24 atoms): 3 s on 4 vCPUs (AMD EPYC).", "Together these used 16 vCPU-hours."]}}